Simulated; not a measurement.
{"formula": "La3Zn2Si2", "space_group": "C2/m", "property": "optical response and colour of a metal", "method": {"name": "r²SCAN", "program": "dft", "known_error": "In our tests on 21 metals, its reflectance near 633 nm missed the measured one by 4 percentage points in the median, but by 19 to 28 in copper, TiN and AuAl₂, and in an earlier test by 38 in VN."}, "notes": ["The spectrum is that of independent particles, without local fields or spin–orbit coupling. The free electrons' damping isn't calculated, but taken as 0.1 eV. The transitions between bands are smeared by 0.1 eV, and their lifetimes, which would smooth peaks and dips, are left out.", "A reflectance is a flat surface's at normal incidence, and the colour is that of its mirror reflection in daylight. They and ε are means over polarisations. The film is free-standing and has that mean ε, and the sunlight is AM1.5G. The sphere is far smaller than the wavelength, and a value for a range is a mean over photon energy.", "r²SCAN misplaces the f levels of La, so the transitions from or to them are unreliable.", "The lowest plasmon is taken as the first energy at which ε₁ rises through zero with an ε₂ under 2, or under 5 if that zero is sharp. The strongest peak of energy loss can lie far higher. Over 8 eV ε₁ often grazes zero, so the plasmon can be many eV wide, and another zero could have counted. Its energy hasn't been tested against measurement."], "caution": "The crystal's structure or ground state is in some doubt; see the notes after the results.", "structure": {"cell": {"a": 11.162, "b": 4.533, "c": 7.072, "beta": 108.39}, "sites": [["La", "2a", 0, 0, 0], ["La", "4i", 0.1773, 0, 0.6013], ["Zn", "4i", 0.2945, 0, 0.0803], ["Si", "4i", 0.4899, 0, 0.6676]], "relaxed_in": "r²SCAN", "starting_structure": "a calculated one from the Alexandria database"}, "values": {"unscreened_plasma_energy_of_free_electrons_eV": 3.02, "least_unscreened_plasma_energy_over_polarisations_eV": 2.67, "polarisation_of_plasmon_and_onset": "in the direction in which the crystal conducts best", "lowest_plasmon_eV": 12.86, "interband_onset_eV": null, "reflectance_percent": {"450 nm": 49, "550 nm": 51, "633 nm": 51, "650 nm": 50}, "permittivity_at_633_nm": {"ε1": 3.4, "ε2": 20}, "interband_ε2": {"0.5 eV": 52, "0.75 eV": 31, "1 eV": 22, "1.25 eV": 22, "1.5 eV": 22, "2 eV": 19, "3 eV": 12, "5 eV": 8.0}, "colour_CIELAB": {"L*": 77, "a*": -1, "b*": 2, "C*": 2}, "sunlight_absorbed_by_an_opaque_piece_percent": 47, "daylight_through_a_10_nm_film_percent": 25, "width_of_hyperbolic_range_eV": 0.0, "absorption_of_a_small_sphere_in_water_um2_per_um3": {"400 to 700 nm": 16, "700 to 1350 nm": 6.1}, "mean_interband_ε2_from_800_to_2500_nm": 27}, "ground_state": {"method": "r²SCAN", "program": "dft", "energy_above_hull_meV_per_atom": 45, "magnetic_order": "none"}, "notes_on_the_results": {"notes": ["The free electrons' plasma energy is 3.02 eV (3.6 nearly perpendicular to the ab plane, 2.7 along b and 2.7 at 4° from a). The plasmon is given for light polarised in the direction in which the crystal conducts best. That polarisation's ε₁ first rises through zero at 1.56 eV, but with an ε₂ of 17 that is too damped to count as a plasmon. The lowest zero that is sharp, or has little loss, is the plasmon at 12.86 eV.", "For light polarised in the direction in which the crystal conducts best, the ε₂ of the transitions between bands is already over 1 at 0.3 eV, the lowest energy that is looked at, so no onset is given. A clear window, in which it stays under 1 just above the plasmon, is looked for only where the plasmon lies under 5 eV.", "At 633 nm, depending on the polarisation, the reflectance runs from 50 to 53%, a contrast of 3 points.", "The absorption of a small sphere of it in water has no strong, clear peak between 0.5 and 5 eV, but rises to 64 μm² per μm³ by 5 eV. The sphere's plasmon needs ε₁ near −3.5 and a small ε₂.", "From 2.97 eV to 4.61 eV, ε₁ is negative for one polarisation and positive for another, and that is the widest of several such stretches. But to count as hyperbolic it has to be larger in size than ε₂ in both, and no such range is 0.05 eV wide. Within that stretch it comes nearest at 3.20 eV, where ε is −2.2 + 12i nearly perpendicular to the bc plane and 1.7 + 11i along b.", "The remaining notes are on the crystal's structure and ground state.", "The crystal lies 45 meV per atom above another structure of this formula, one built by analogy with a form of La₃Zn₂Ge₂, in space group Immm."]}, "run_times": {"this_property": ["r²SCAN single point with independent-particle optics (7 atoms, 392 k-points, 196-point k-mesh for the optics, 118 bands, k·p interpolation between the k-points): 2.8 min on 4 vCPUs (Intel Xeon)."]}}